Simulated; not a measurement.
{"formula": "SrAlGeF", "space_group": "P4/nmm", "property": "Seebeck coefficient against doping and temperature", "of": {"carriers": "electrons"}, "method": {"name": "Boltzmann equation at a constant relaxation time, on HSE06's bands with spin–orbit coupling, as our own script fitted them to its levels and r²SCAN's", "program": "The DFT code and BoltzTraP2 26.3.1", "known_error": "In our tests on five undoped semimetals at 300 K, it had the wrong sign in two, and missed the measured coefficients by 8 to 79 μV/K, while it gave another, Fe₂VAl, a false gap of about 1 eV. In later tests with the DFT code on ScAs and WSi₂, whose bands overlap by over 1 eV, it had the right signs, and missed their small coefficients by up to 7 μV/K. In our tests on 16 doped crystals with gaps under 1 eV in r²SCAN, it missed 66 measured coefficients by 20 μV/K in the median, and nine in ten by under 70."}, "notes": ["BoltzTraP2 interpolated the bands from 540 k-points that symmetry leaves distinct, and misses further points near the edges by about 4 meV.", "Each mass is that of one parabolic band with as many electrons and the same conductivity or Seebeck coefficient. Those are of the electrons alone, and count the undoped crystal's own among them.", "While one sign of carrier conducts, the coefficient depends on how the relaxation time changes with energy, and not on its length. The second set of values has scattering in proportion to the density of states, which in doped crystals missed measurements by more, nearly always falling short, and sometimes had the wrong sign. Among undoped semimetals it had the measured sign in CoSi, NbP, NbAs, TaAs and ScAs, but on r²SCAN's bands not in Fe₂VAl.", "Doping only moves the Fermi level in the static crystal's bands, which is crude at 10²¹ per cm³. Phonon drag and polarons are left out, and whether the crystal can be so doped or so heated isn't calculated."], "caution": "Some of these results are doubtful; see the notes after them.", "structure": {"origin_choice": 2, "cell": {"a": 4.107, "c": 9.396}, "sites": [["Sr", "2c", 0.25, 0.25, 0.3519], ["Al", "2a", 0.75, 0.25, 0], ["Ge", "2c", 0.25, 0.25, 0.8327], ["F", "2b", 0.75, 0.25, 0.5]], "relaxed_in": "r²SCAN", "starting_structure": "a calculated one, made by putting other elements into a structure from the Materials Project or the Crystallography Open Database and relaxing it with the learned potential PET-OMat"}, "values": {"net_doping_per_cm3": [1e+18, 1e+19, 1e+20, 1e+21], "seebeck_coefficient_microvolt_per_K": {"300 K": [34, 28, -14, null], "600 K": [50, 46, 7, null], "900 K": [50, 47, 14, null]}, "seebeck_coefficient_with_scattering_by_density_of_states_microvolt_per_K": {"300 K": [-94, -95, -69, null], "600 K": [-67, -67, -52, null], "900 K": [-48, -47, -43, null]}, "seebeck_coefficient_by_axis_microvolt_per_K": {"a": {"300 K": [34, 28, -14, null], "600 K": [50, 47, 7, null], "900 K": [51, 48, 14, null]}, "c": {"300 K": [10, 12, 41, null], "600 K": [26, 27, 28, null], "900 K": [12, 11, 3, null]}}, "conductivity_over_relaxation_time_1e18_per_ohm_m_s": {"300 K": [15, 15, 16, null], "600 K": [21, 20, 20, null], "900 K": [26, 26, 25, null]}, "conductivity_over_relaxation_time_by_axis_1e18_per_ohm_m_s": {"a": {"300 K": [22, 22, 24, null], "600 K": [31, 31, 29, null], "900 K": [39, 38, 37, null]}, "c": {"300 K": [0.22, 0.21, 0.18, null], "600 K": [0.18, 0.18, 0.16, null], "900 K": [0.17, 0.17, 0.17, null]}}, "undoped_seebeck_coefficient_microvolt_per_K": {"300 K": 35, "600 K": 50, "900 K": 51}, "undoped_seebeck_coefficient_with_scattering_by_density_of_states_microvolt_per_K": {"300 K": -94, "600 K": -67, "900 K": -48}, "undoped_seebeck_coefficient_by_axis_microvolt_per_K": {"a": {"300 K": 35, "600 K": 50, "900 K": 51}, "c": {"300 K": 9, "600 K": 26, "900 K": 12}}, "undoped_conductivity_over_relaxation_time_1e18_per_ohm_m_s": {"300 K": 15, "600 K": 21, "900 K": 26}, "undoped_conductivity_over_relaxation_time_by_axis_1e18_per_ohm_m_s": {"a": {"300 K": 22, "600 K": 31, "900 K": 39}, "c": {"300 K": 0.22, "600 K": 0.18, "900 K": 0.17}}, "undoped_carriers_of_each_sign_per_cm3": {"300 K": 5.1e+19, "600 K": 9.5e+19, "900 K": 1.4e+20}, "fermi_level_above_the_conduction_band_bottom_eV": {"300 K": [0.03, 0.04, 0.08, null], "600 K": [0.06, 0.07, 0.11, null], "900 K": [0.09, 0.1, 0.14, null]}, "conductivity_mass_in_electron_masses": {"300 K": [0.16, 0.17, 0.21, null], "600 K": [0.23, 0.23, 0.25, null], "900 K": [0.27, 0.27, 0.28, null]}, "seebeck_mass_in_electron_masses": {"300 K": [0.53, 0.52, 0.34, null], "600 K": [0.38, 0.37, 0.33, null], "900 K": [0.37, 0.37, 0.36, null]}, "highest_power_factor_over_relaxation_time_1e10_W_per_m_K2_s": {"300 K": 3.7, "600 K": 14, "900 K": 27}, "doping_at_that_power_factor_per_cm3": {"300 K": 7e+20, "600 K": 8e+20, "900 K": 8e+20}, "seebeck_coefficient_at_that_power_factor_microvolt_per_K": {"300 K": -25, "600 K": -48, "900 K": -66}, "overlap_of_these_bands_eV": 0.02}, "ground_state": {"method": "r²SCAN", "program": "dft", "energy_above_hull_meV_per_atom": 0, "magnetic_order": "none"}, "notes_on_the_results": {"notes": ["The bands are r²SCAN's, corrected by a fit to HSE06's own levels at 75 k-points. Near the edges the fit misses a point that is left out of it by about 7 meV, on average.", "The bands have an overlap of 0.02 eV, against an overlap of 0.03 eV in r²SCAN with spin–orbit coupling. A narrow gap or an overlap can change much with the method, and these results with it.", "Within 0.3 eV of their bottom, the conduction bands have minima at a point near k = (0.03, 0.03, 0) (4 valleys). Here k is in the reciprocal axes of the conventional cell. Valleys with a barrier of under 15 meV between them count as one.", "If the real crystal has a gap, even HSE06 may leave it too narrow or closed, since the structure was relaxed without one, which can move the bonds that set it.", "The undoped crystal's own electrons and holes change the coefficient by 10 μV/K or more up to 10²⁰ per cm³ at 300 K, up to 10²⁰ at 600 K and up to 10²⁰ at 900 K, and the second set's often at heavier doping and lower temperature too. Those values, of which some even have their sign reversed, hang on the overlap, and on giving electrons and holes the same relaxation time.", "The undoped values hang on the overlap, and the coefficient above all on the assumption that electrons and holes have the same relaxation time. At 300, 600 and 900 K the two sets disagree even in its sign, so the bands alone don't settle it.", "A null Seebeck coefficient at one doping is where the Fermi level would lie over 0.5 eV beyond the overlap, which wasn't calculated.", "The values without an axis are for grains of all orientations side by side. It can conduct under 5% as well along c as it does at best, so the coefficient there is of little use, and a few carriers of the other sign can set it.", "The highest power factor is sought among the dopings of 10¹⁷ to 10²¹ per cm³ that give the coefficient the carriers' own sign, and leave the Fermi level within 0.5 eV of the overlap. At 300, 600 and 900 K it is still rising at one of those limits. At 300, 600 and 900 K its coefficient is under 100 μV/K in size, so the carriers' own conduction of heat would leave a poor thermoelectric.", "The remaining notes are on the crystal's structure and ground state.", "The ground state's bands, in r²SCAN, touch or overlap only slightly, and that functional can close a real gap."]}, "run_times": {"this_property": ["r²SCAN+SOC single point with band energies, 7 runs (8 atoms, 294 k-points): from 15 s (bands at 126 k-points) to 40 s (bands at 127 k-points) on 16 vCPUs, summing to 2.4 min.", "Gaussian-process model of a hybrid's correction to the bands, 4 runs: 2 s each on 4 vCPUs (Intel Xeon), summing to 8 s.", "HSE06+SOC single point with band energies, 3 runs (8 atoms, 36 k-points, light settings): from 72 s (bands at 20 k-points) to 93 s (bands at 25 k-points) on 16 vCPUs (Intel Xeon), summing to 4.0 min.", "BoltzTraP2, band interpolation and Boltzmann transport (8 atoms, 5 bands, 540 irreducible k-points): 14 s on 4 vCPUs (Intel Xeon).", "BoltzTraP2, band interpolation and search for valleys (8 atoms, 5 bands, 540 irreducible k-points): 13 s on 4 vCPUs (Intel Xeon).", "Together these used 1.8 vCPU-hours."]}}